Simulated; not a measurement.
{"formula": "AmClF", "space_group": "P4/nmm", "property": "electric field gradients and quadrupole couplings", "method": {"name": "r²SCAN", "program": "dft", "known_error": "In our tests on 74 crystals, none a known magnet or with a U, 83 quadrupole couplings lay typically 10% from the measured ones, but small ones can be far off, and in four salts with nearly degenerate d orbitals Fe's Mössbauer splittings were mostly 1.6 to 3 times too large."}, "notes": ["The gradients are for atoms at rest. Vzz is the tensor's principal value of largest size. A coupling is the size of eQVzz/h, for the isotope's tabulated quadrupole moment Q (Stone, IAEA, INDC(NDS)-0833, 2021).", "Spin–orbit coupling is left out, which can move the gradients at and beside Am. In our tests it moved some heavy elements' by next to nothing, and Bi's in Bi₂Se₃ by over half.", "The gradients are those of the magnetic state, whose order, uneven filling of the orbitals or slight distortion can give a site a gradient or an asymmetry that the structure's symmetry forbids. Where it makes a site's atoms differ, the largest is given. An NQR line leaves out the hyperfine field of that order, which would split it.", "The remaining notes are on the crystal's structure and ground state.", "Nearly all the compounds of Am from which the hull is built are copies of like elements' compounds, so a missing competing phase is likelier than usual.", "In our tests against measurement, r²SCAN bound trivalent americium too weakly, by about 0.8 eV for each Am atom, and tetravalent by 0.4. So it can make americium divalent where it really isn't.", "r²SCAN puts the filled 5f levels of americium too high and the empty ones too low, so the real gap may be much wider than r²SCAN's, as it was by 1.5 to 2 eV in our tests of three dioxides.", "With spin–orbit coupling a gap in r²SCAN is usually too narrow, so it needn't be nearer the real one than the gap without.", "r²SCAN can choose the wrong magnetic order, or give one to a crystal that really has none."], "structure": {"origin_choice": 2, "cell": {"a": 4.1, "c": 7.016}, "sites": [["Am", "2c", 0.25, 0.25, 0.2119], ["Cl", "2c", 0.25, 0.25, 0.6457], ["F", "2a", 0.75, 0.25, 0]], "relaxed_in": "r²SCAN", "starting_structure": "a guess, made by putting other elements into another crystal's structure, with its cell estimated from like compounds, by learned potentials and a fit to DFT's volumes"}, "values": {"sites": {"Am": {"Vzz_1e21_V_per_m2": null}, "Cl": {"Vzz_1e21_V_per_m2": -1.61, "asymmetry": 0.02, "Vzz_axis": "along c (towards a neighbouring Am)", "isotope": "35Cl", "quadrupole_coupling_size_MHz": 3.18, "highest_NQR_line_MHz": 1.59}, "F": {"Vzz_1e21_V_per_m2": 0.61, "asymmetry": 0.04}}}, "ground_state": {"method": "r²SCAN", "program": "dft", "energy_above_hull_meV_per_atom": 0, "magnetic_order": "antiferromagnetic"}, "notes_on_the_results": {"notes": ["In 10²¹ V/m², Vzz comes out as −0.07 (asymmetry 0.65) at Am. That isn't given as a value, since the f shell may be partly filled, and this calculation can't be relied on for which of its orbitals are filled.", "By Löwdin's projections, Cl's p orbital along the axis of Vzz holds 1.80 electrons, and the two across it 1.78 each on average. These counts move charge from anions to cations, so they compare only between sites with like neighbours, and to about 0.03 electron. In our tests an imbalance of under 0.2 electron followed the gradient poorly."]}, "run_times": {"this_property": ["r²SCAN single point with electric field gradients (12 atoms, 192 k-points, spin-polarised): 16 s on 16 vCPUs (AMD EPYC).", "r²SCAN single point (12 atoms, 192 k-points, spin-polarised): 39 s on 16 vCPUs (Intel Xeon).", "Together these used 15 vCPU-minutes."]}}